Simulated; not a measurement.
{"formula": "YAg", "space_group": "Pm-3m", "property": "plasma frequency and Fermi velocity", "method": {"name": "r²SCAN", "program": "The DFT code and BoltzTraP2 26.3.1", "known_error": "In our tests on 28 metals, its plasma frequencies missed the measured ones by 13% in the median and were mostly too high, most of all in the magnets Fe and FeSn, at 1.7 and 2.6 times the measured."}, "notes": ["BoltzTraP2 interpolated the bands from 168 irreducible k-points. The sums over the Fermi surface are at 300 K, without spin–orbit coupling. The plasma frequency is Drude's, unscreened. All electrons are taken to have one mean free path λ, which isn't calculated. Correlations that make electrons heavier are left out."], "caution": "The crystal's structure or ground state is in some doubt; see the notes after the results.", "values": {"plasma_frequency_eV": 5.14, "rms_fermi_velocity_1e5_m_per_s": 6.58, "resistivity_times_mean_free_path_1e-16_ohm_m2": 12.5}, "structure": {"cell": {"a": 3.625}, "sites": [["Y", "1a", 0, 0, 0], ["Ag", "1b", 0.5, 0.5, 0.5]], "relaxed_in": "r²SCAN", "starting_structure": "a measured one from the Crystallography Open Database"}, "ground_state": {"method": "r²SCAN", "program": "dft", "energy_above_hull_meV_per_atom": 0, "magnetic_order": "none"}, "notes_on_the_results": {"notes": ["The remaining notes are on the crystal's structure and ground state.", "Learned potentials relaxed some other structures of this formula and put them higher, and DFT didn't calculate them, so one may still be lower."]}, "run_times": {"this_property": ["r²SCAN single point with band energies, 3 runs (2 atoms, 11×11×11 k-mesh): from 2 s (bands at 70 k-points) to 4 s (bands at 320 k-points) on 4 vCPUs (Intel Xeon), summing to 10 s.", "BoltzTraP2, band interpolation and Boltzmann transport, 2 runs (2 atoms, 2 bands): 7 s (70 irreducible k-points) and 9 s (168 irreducible k-points) on 4 vCPUs (AMD EPYC).", "Together these used 1.7 vCPU-minutes."]}}